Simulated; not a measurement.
{"series": "Exchange of hydroxide, oxide or water for C₆H₆O, to give M(IV) with 1 × phenolate, at a net charge of 0", "what_changes": "the element M", "about": "These values are gathered from the members' own records, and the series may have further members that aren't given here. A pair of members is compared in the methods that have both. The methods disagree on it if two put it in opposite orders, each by more than any stated margin, and it's otherwise too close to tell if one is within that margin. Signs are counted likewise. A percentage is null where the mean size is within the margin. Agreement between methods doesn't show that they're right.", "quantities": [{"quantity": "log₁₀ K of exchange, with 12 outer waters", "methods_and_checks": ["Single points in def2-TZVPD and SMD water, with any CCSD(T) in a local approximation (DLPNO) and near its basis limit, on B3LYP-D4's structures and vibrations of the lowest forms that a learned potential proposed, at 25 °C. Any CCSD(T) has ωB97M-V's outer waters. All methods share their arrangements, which scatter by about 6 kJ/mol a solute, so small differences between members may be chance. We found too few measured constants of this sort to check it. As a rough guide, this is the check of our binding constants. Against 553 binding constants that were measured, or follow from measured constants, ωB97M-V's values with 12 outer waters were 2.5 powers of ten off on average (50% of their mean size), with a mean error of +1.8.", {"for": ["Ti"], "about": "The local approximation can err more for a metal's oxo ions than for other species. On seven such reactions it was within 0.04 eV of canonical CCSD(T) for four, and off by 1.0, 2.2 and 2.3 powers of ten for the rest, the last being for HMnO₄'s pKa with no outer waters, which it puts at −2.0 against the canonical −4.3 (about 50% off)."}], "members": [{"member": "Si", "note": "[Si(OH)₄] + C₆H₆O ⇌ [Si(C₆H₅O)(OH)₃] + H₂O.", "ωB97M-V": -2.1, "PBE0-D3(BJ)": -2.4, "r²SCAN-D4": -2.7, "CCSD(T)": -1.9}, {"member": "Ti", "note": "[Ti(OH)₄(H₂O)₂] + C₆H₆O ⇌ [Ti(C₆H₅O)(OH)₃(H₂O)] + 2 H₂O.", "ωB97M-V": 3.4, "PBE0-D3(BJ)": 4.4, "r²SCAN-D4": 3.3, "CCSD(T)": 4.4}, {"member": "Ge", "note": "[Ge(OH)₄] + C₆H₆O ⇌ [Ge(C₆H₅O)(OH)₃(H₂O)].", "ωB97M-V": -2.4, "PBE0-D3(BJ)": -4.9, "r²SCAN-D4": -3.0, "CCSD(T)": -3.9}, {"member": "Zr", "note": "[Zr(OH)₄(H₂O)₂] + C₆H₆O ⇌ [Zr(C₆H₅O)(OH)₃(H₂O)₂] + H₂O.", "ωB97M-V": 3.2, "PBE0-D3(BJ)": 3.3, "r²SCAN-D4": 2.6, "CCSD(T)": 3.6}, {"member": "Hf", "note": "[Hf(OH)₄(H₂O)₂] + C₆H₆O ⇌ [Hf(C₆H₅O)(OH)₃(H₂O)₂] + H₂O.", "ωB97M-V": 2.2, "PBE0-D3(BJ)": 2.0, "r²SCAN-D4": 1.7, "CCSD(T)": 2.4}], "agreement": {"margin": 0.5, "all methods": {"on_each_member's_sign": {"agree": 5, "disagree": 0}, "on_each_pair's_order": {"agree": 8, "disagree": 0, "too_close_to_tell": 2}}, "PBE0-D3(BJ) against ωB97M-V": {"on_each_member's_sign": {"agree": 5, "disagree": 0}, "on_each_pair's_order": {"agree": 8, "disagree": 0, "too_close_to_tell": 2}, "mean_difference": -0.38, "mean_absolute_difference_as_percent_of_the_mean_size": 30.8, "mean_absolute_difference_in_changes_between_members_as_percent_of_their_mean_size": 43.8}, "r²SCAN-D4 against ωB97M-V": {"on_each_member's_sign": {"agree": 5, "disagree": 0}, "on_each_pair's_order": {"agree": 8, "disagree": 0, "too_close_to_tell": 2}, "mean_difference": -0.48, "mean_absolute_difference_as_percent_of_the_mean_size": 18.0, "mean_absolute_difference_in_changes_between_members_as_percent_of_their_mean_size": 6.5}, "CCSD(T) against ωB97M-V": {"on_each_member's_sign": {"agree": 5, "disagree": 0}, "on_each_pair's_order": {"agree": 8, "disagree": 0, "too_close_to_tell": 2}, "mean_difference": 0.06, "mean_absolute_difference_as_percent_of_the_mean_size": 24.8, "mean_absolute_difference_in_changes_between_members_as_percent_of_their_mean_size": 30.8}}}, {"quantity": "log₁₀ K of exchange, with no outer waters", "methods_and_checks": ["Single points in def2-TZVPD and SMD water, with any CCSD(T) in a local approximation (DLPNO) and near its basis limit, on B3LYP-D4's structures and vibrations of the lowest forms that a learned potential proposed, at 25 °C. Each species' form was chosen by ωB97M-V, allowing for outer waters, and so needn't be its lowest without them, or in another method. We found too few measured constants of this sort to check it. As a rough guide, this is the check of our binding constants. Against 553 binding constants that were measured, or follow from measured constants, ωB97M-V's values with no outer waters were 9.3 powers of ten off on average (185% of their mean size), with a mean error of +9.3.", {"for": ["Ti"], "about": "The local approximation can err more for a metal's oxo ions than for other species. On seven such reactions it was within 0.04 eV of canonical CCSD(T) for four, and off by 1.0, 2.2 and 2.3 powers of ten for the rest, the last being for HMnO₄'s pKa with no outer waters, which it puts at −2.0 against the canonical −4.3 (about 50% off)."}], "members": [{"member": "Si", "note": "[Si(OH)₄] + C₆H₆O ⇌ [Si(C₆H₅O)(OH)₃] + H₂O.", "ωB97M-V": -3.7, "PBE0-D3(BJ)": -3.8, "r²SCAN-D4": -4.0, "LC-ωPBE-D3(BJ)": -3.5, "CCSD(T)": -3.5}, {"member": "Ti", "note": "[Ti(OH)₄(H₂O)₂] + C₆H₆O ⇌ [Ti(C₆H₅O)(OH)₃(H₂O)] + 2 H₂O.", "ωB97M-V": 1.8, "PBE0-D3(BJ)": 3.3, "r²SCAN-D4": 1.9, "LC-ωPBE-D3(BJ)": 3.0, "CCSD(T)": 2.8}, {"member": "Ge", "note": "[Ge(OH)₄] + C₆H₆O ⇌ [Ge(C₆H₅O)(OH)₃(H₂O)].", "ωB97M-V": -6.7, "PBE0-D3(BJ)": -7.6, "r²SCAN-D4": -6.4, "LC-ωPBE-D3(BJ)": -7.7, "CCSD(T)": -8.1}, {"member": "Zr", "note": "[Zr(OH)₄(H₂O)₂] + C₆H₆O ⇌ [Zr(C₆H₅O)(OH)₃(H₂O)₂] + H₂O.", "ωB97M-V": 2.0, "PBE0-D3(BJ)": 2.7, "r²SCAN-D4": 2.4, "LC-ωPBE-D3(BJ)": 2.4, "CCSD(T)": 2.4}, {"member": "Hf", "note": "[Hf(OH)₄(H₂O)₂] + C₆H₆O ⇌ [Hf(C₆H₅O)(OH)₃(H₂O)₂] + H₂O.", "ωB97M-V": 1.0, "PBE0-D3(BJ)": 1.5, "r²SCAN-D4": 1.1, "LC-ωPBE-D3(BJ)": 1.4, "CCSD(T)": 1.3}], "agreement": {"margin": 0.5, "all methods": {"on_each_member's_sign": {"agree": 5, "disagree": 0}, "on_each_pair's_order": {"agree": 9, "disagree": 0, "too_close_to_tell": 1}}, "PBE0-D3(BJ) against ωB97M-V": {"on_each_member's_sign": {"agree": 5, "disagree": 0}, "on_each_pair's_order": {"agree": 9, "disagree": 0, "too_close_to_tell": 1}, "mean_difference": 0.34, "mean_absolute_difference_as_percent_of_the_mean_size": 24.3, "mean_absolute_difference_in_changes_between_members_as_percent_of_their_mean_size": 24.5}, "r²SCAN-D4 against ωB97M-V": {"on_each_member's_sign": {"agree": 5, "disagree": 0}, "on_each_pair's_order": {"agree": 9, "disagree": 0, "too_close_to_tell": 1}, "mean_difference": 0.12, "mean_absolute_difference_as_percent_of_the_mean_size": 7.9, "mean_absolute_difference_in_changes_between_members_as_percent_of_their_mean_size": 7.0}, "LC-ωPBE-D3(BJ) against ωB97M-V": {"on_each_member's_sign": {"agree": 5, "disagree": 0}, "on_each_pair's_order": {"agree": 9, "disagree": 0, "too_close_to_tell": 1}, "mean_difference": 0.24, "mean_absolute_difference_as_percent_of_the_mean_size": 21.1, "mean_absolute_difference_in_changes_between_members_as_percent_of_their_mean_size": 20.1}, "CCSD(T) against ωB97M-V": {"on_each_member's_sign": {"agree": 5, "disagree": 0}, "on_each_pair's_order": {"agree": 9, "disagree": 0, "too_close_to_tell": 1}, "mean_difference": 0.1, "mean_absolute_difference_as_percent_of_the_mean_size": 21.7, "mean_absolute_difference_in_changes_between_members_as_percent_of_their_mean_size": 21.8}}}, {"quantity": "the product's shortest bond from the centre to that ligand, in Å", "methods_and_checks": ["B3LYP-D4 in C-PCM water, with no outer waters. Each species' form was chosen by ωB97M-V, allowing for outer waters, and so needn't be its lowest without them, or in another method."], "members": [{"member": "Si", "note": "In [Si(C₆H₅O)(OH)₃].", "B3LYP-D4": 1.641}, {"member": "Ti", "note": "In [Ti(C₆H₅O)(OH)₃(H₂O)].", "B3LYP-D4": 1.846}, {"member": "Ge", "note": "In [Ge(C₆H₅O)(OH)₃(H₂O)].", "B3LYP-D4": 1.835}, {"member": "Zr", "note": "In [Zr(C₆H₅O)(OH)₃(H₂O)₂].", "B3LYP-D4": 2.043}, {"member": "Hf", "note": "In [Hf(C₆H₅O)(OH)₃(H₂O)₂].", "B3LYP-D4": 2.051}]}]}